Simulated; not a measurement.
{"formula": "Al3Te4", "space_group": "R-3m", "property": "plasma frequency and Fermi velocity", "method": {"name": "r²SCAN+rVV10", "program": "The DFT code and BoltzTraP2 26.3.1", "known_error": "In our tests on 28 metals, its plasma frequencies missed the measured ones by 13% in the median and were mostly too high, most of all in the magnets Fe and FeSn, at 1.7 and 2.6 times the measured."}, "notes": ["BoltzTraP2 interpolated the bands from 111 irreducible k-points. The sums over the Fermi surface are at 300 K, without spin–orbit coupling. The plasma frequency is Drude's, unscreened. All electrons are taken to have one mean free path λ, which isn't calculated. Correlations that make electrons heavier are left out."], "structure": {"cell": {"a": 4.032, "c": 40.162}, "sites": [["Al", "3a", 0, 0, 0], ["Al", "6c", 0, 0, 0.4233], ["Te", "6c", 0, 0, 0.1232], ["Te", "6c", 0, 0, 0.2929]], "relaxed_in": "r²SCAN+rVV10", "starting_structure": "a calculated one from the Alexandria database"}, "values": {"plasma_frequency_eV": 3.35, "rms_fermi_velocity_1e5_m_per_s": 7.82, "resistivity_times_mean_free_path_1e-16_ohm_m2": 36.2, "lowest_plasma_frequency_eV": 1.2, "highest_plasma_frequency_eV": 4.01, "resistivity_times_mean_free_path_along_best_axis_1e-16_ohm_m2": 25.8, "resistivity_times_mean_free_path_along_worst_axis_1e-16_ohm_m2": 185}, "ground_state": {"method": "r²SCAN+rVV10", "program": "dft", "energy_above_hull_meV_per_atom": 94, "magnetic_order": "none"}, "notes_on_the_results": {"notes": ["The plasma frequency is 4.01 eV in the ab plane and 1.20 along c, with a root mean square of 3.35. On their own k-mesh, these sums have 0.19 states per eV and atom at the Fermi level.", "The resistivity times λ is 25.8 × 10⁻¹⁶ Ω m² in the ab plane and 185 along c, with a harmonic mean of 36.2."]}, "run_times": {"this_property": ["r²SCAN+rVV10 single point with band energies (7 atoms, 256 k-points, bands at 49 k-points): 19 s on 4 vCPUs (Intel Xeon).", "r²SCAN+rVV10 single point with band energies, 2 runs (7 atoms, 256 k-points): 10 s (bands at 111 k-points) and 10 s (bands at 320 k-points) on 16 vCPUs.", "BoltzTraP2, band interpolation and Boltzmann transport, 2 runs (7 atoms, 2 bands): 4 s (49 irreducible k-points) and 4 s (111 irreducible k-points) on 4 vCPUs (AMD EPYC).", "Together these used 7.1 vCPU-minutes."]}}